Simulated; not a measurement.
{"formula": "Sr2MgCu3Sb4", "space_group": "P-4m2", "property": "optical response and colour of a metal", "method": {"name": "r²SCAN", "program": "dft", "known_error": "In our tests on 21 metals, its reflectance near 633 nm missed the measured one by 4 percentage points in the median, but by 19 to 28 in copper, TiN and AuAl₂, and in an earlier test by 38 in VN."}, "notes": ["The spectrum is that of independent particles, without local fields or spin–orbit coupling. The free electrons' damping isn't calculated, but taken as 0.1 eV. The transitions between bands are smeared by 0.1 eV, and their lifetimes, which would smooth peaks and dips, are left out.", "A reflectance is a flat surface's at normal incidence, and the colour is that of its mirror reflection in daylight. They and ε are means over polarisations. The film is free-standing and has that mean ε, and the sunlight is AM1.5G. The sphere is far smaller than the wavelength, and a value for a range is a mean over photon energy.", "r²SCAN puts the filled d bands of Cu too high, so any transitions from them begin too low, in a true metal by some tenths of an eV.", "The lowest plasmon is taken as the first energy at which ε₁ rises through zero with an ε₂ under 2, or under 5 if that zero is sharp. The strongest peak of energy loss can lie far higher. Over 8 eV ε₁ often grazes zero, so the plasmon can be many eV wide, and another zero could have counted. Its energy hasn't been tested against measurement."], "values": {"unscreened_plasma_energy_of_free_electrons_eV": 4.44, "least_unscreened_plasma_energy_over_polarisations_eV": 0.41, "polarisation_of_plasmon_and_onset": "across c", "lowest_plasmon_eV": 13.06, "interband_onset_eV": null, "reflectance_percent": {"450 nm": 46, "550 nm": 40, "633 nm": 35, "650 nm": 35}, "permittivity_at_633_nm": {"ε1": 12, "ε2": 8.2}, "interband_ε2": {"0.5 eV": 1.7, "0.75 eV": 3.1, "1 eV": 4.4, "1.25 eV": 5.0, "1.5 eV": 4.7, "2 eV": 8.5, "3 eV": 19, "5 eV": 8.3}, "colour_CIELAB": {"L*": 69, "a*": -3, "b*": -7, "C*": 8}, "sunlight_absorbed_by_an_opaque_piece_percent": 53, "daylight_through_a_10_nm_film_percent": 32, "width_of_hyperbolic_range_eV": 0.88, "absorption_of_a_small_sphere_in_water_um2_per_um3": {"400 to 700 nm": 9.8, "700 to 1350 nm": 9.9}, "mean_interband_ε2_from_800_to_2500_nm": 4.0}, "structure": {"cell": {"a": 4.626, "c": 11.117}, "sites": [["Sr", "2g", 0, 0.5, 0.2607], ["Mg", "1a", 0, 0, 0], ["Cu", "1b", 0.5, 0.5, 0], ["Cu", "2g", 0, 0.5, 0.6241], ["Sb", "1c", 0.5, 0.5, 0.5], ["Sb", "1d", 0, 0, 0.5], ["Sb", "2g", 0, 0.5, 0.8568]], "relaxed_in": "r²SCAN", "starting_structure": "a calculated one from the Alexandria database"}, "ground_state": {"method": "r²SCAN", "program": "dft", "energy_above_hull_meV_per_atom": 36, "magnetic_order": "none"}, "notes_on_the_results": {"notes": ["The free electrons' plasma energy is 4.44 eV (5.4 across c and 0.4 along c). The plasmon is given for light polarised across c, where the crystal conducts best. That polarisation's ε₁ first rises through zero at 1.48 eV, but with an ε₂ of 5.8 that is too damped to count as a plasmon. The lowest zero that is sharp, or has little loss, is the plasmon at 13.06 eV.", "Up to 8 eV, the mean ε₂ of the transitions between bands has a local peak of 19 at 2.9 eV. For light polarised across c, the ε₂ of the transitions between bands is already over 1 at 0.3 eV, the lowest energy that is looked at, so no onset is given. A clear window, in which it stays under 1 just above the plasmon, is looked for only where the plasmon lies under 5 eV.", "At 633 nm, by axis, ε is 5.9 + 7.0i across c and 24 + 11i along c. Depending on the polarisation, it reflects 30% across c and 46% along c, a contrast of 17 points by the unrounded values.", "Between 0.5 and 5 eV, a small sphere of it in water absorbs with its most prominent peak at 1.39 eV, where its cross-section for each volume is 16 μm² per μm³ and ε is −2.2 + 6.0i for the polarisation that absorbs most. By 5 eV that cross-section has risen further, to 64. The sphere's plasmon needs ε₁ near −3.5 and a small ε₂.", "From 0.3 eV, the lowest energy that is looked at, to 1.18 eV the crystal is hyperbolic: ε₁ is negative for one polarisation and positive for another, and in both larger in size than ε₂. The loss matters least at 0.59 eV, where ε is −69 + 16i across c and 18 + 2.6i along c. Its upper end is set by the negative ε₁, and just beyond it ε is −7.2 + 7.4i across c."]}, "run_times": {"this_property": ["r²SCAN single point with independent-particle optics (10 atoms, 256 k-points, 128-point k-mesh for the optics, 152 bands, k·p interpolation between the k-points): 3.9 min on 4 vCPUs (Intel Xeon)."]}}